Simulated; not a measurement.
{"formula": "Sc12Fe6Sn", "space_group": "Im-3", "property": "Bader charges", "method": {"name": "r²SCAN, with Bader's analysis of the density", "program": "our DFT code", "known_error": "In our tests on over 100 crystals, our DFT code's and VASP's mean charges of an element differed by 0.01 e in the median, and by about 0.3 e at most, in perchlorates, where our DFT code's match a calculation with all the electrons."}, "notes": ["A Bader charge is not an oxidation state: in a salt it's usually smaller, and in an alloy it also counts how the atoms share the space.", "Our own script averages the atoms' charges, and gives any maximum of the density on a bond between two like atoms of a non-metal or metalloid to those atoms.", "Electrons between the atoms, as in an electride, count as an atom's unless the density has a maximum there.", "The values leave out spin–orbit coupling.", "The remaining notes are on the crystal's structure and ground state.", "r²SCAN puts the magnetic metals Cr, Fe and Co too low in energy beside many of their compounds, so one that has been made can seem unstable, most of all where that element is among its competing phases.", "r²SCAN can give a metal moments that are too large, or that the real one lacks, and can choose the wrong order."], "structure": {"cell": {"a": 9.097}, "sites": [["Sc", "24g", 0, 0.1957, 0.2933], ["Fe", "12e", 0.1173, 0, 0.5], ["Sn", "2a", 0, 0, 0]], "relaxed_in": "r²SCAN", "starting_structure": "a calculated one from the Alexandria database"}, "values": {"mean_charges_e": {"Sc": 1.2, "Fe": -1.92, "Sn": -2.54}, "mean_basin_volumes_Å3": {"Sc": 14.5, "Fe": 26.0, "Sn": 42.7}, "electrons_outside_the_atoms_per_formula_unit": 0.38}, "ground_state": {"method": "r²SCAN", "program": "our DFT code", "energy_above_hull_meV_per_atom": 95, "magnetic_order": "ferromagnetic"}, "notes_on_the_results": {"notes": ["The density has maxima away from the nuclei, whose 0.38 electrons per formula unit belong to no atom."]}, "run_times": {"this_property": ["Our DFT code, r²SCAN single point with Bader charges (19 atoms, 256 k-points, spin-polarised): 77 s on 16 vCPUs (Intel Xeon)."]}}